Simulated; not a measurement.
{"formula": "K3Sr2AmO6", "space_group": "C2/m", "property": "electric field gradients and quadrupole couplings", "method": {"name": "r²SCAN", "program": "dft", "known_error": "In our tests on 74 crystals, none a known magnet or with a U, 83 quadrupole couplings lay typically 10% from the measured ones, but small ones can be far off, and in four salts with nearly degenerate d orbitals Fe's Mössbauer splittings were mostly 1.6 to 3 times too large."}, "notes": ["The gradients are for atoms at rest. Vzz is the tensor's principal value of largest size. A coupling is the size of eQVzz/h, for the isotope's tabulated quadrupole moment Q (Stone, IAEA, INDC(NDS)-0833, 2021). A site's number counts its element's sites in the structure's order.", "Spin–orbit coupling is left out, which can move the gradients at and beside Am. In our tests it moved some heavy elements' by next to nothing, and Bi's in Bi₂Se₃ by over half.", "The gradients are those of the magnetic state, whose order, uneven filling of the orbitals or slight distortion can give a site a gradient or an asymmetry that the structure's symmetry forbids. Where it makes a site's atoms differ, the largest is given. An NQR line leaves out the hyperfine field of that order, which would split it.", "The remaining notes are on the crystal's structure and ground state.", "Nearly all the compounds of Am from which the hull is built are copies of like elements' compounds, so a missing competing phase is likelier than usual.", "A partly filled 5f shell has several states in r²SCAN, and a calculation can end in one that is up to 0.1 eV per atom above the lowest, with another gap and another ranking of the magnetic orders. In our tests against measurement, r²SCAN bound trivalent americium too weakly, by about 0.8 eV for each Am atom, and tetravalent by 0.4. So it can make americium divalent where it really isn't.", "r²SCAN puts the filled 5f levels of americium too high and the empty ones too low, so the real gap may be much wider than r²SCAN's, as it was by 1.5 to 2 eV in our tests of three dioxides.", "With spin–orbit coupling a gap in r²SCAN is usually too narrow, so it needn't be nearer the real one than the gap without.", "r²SCAN can choose the wrong magnetic order, or give one to a crystal that really has none."], "caution": "The crystal's structure or ground state is in some doubt; see the notes after the results.", "structure": {"cell": {"a": 6.253, "b": 10.818, "c": 6.52, "beta": 108.81}, "sites": [["K", "2a", 0, 0, 0], ["K", "4g", 0, 0.3335, 0], ["Sr", "4h", 0, 0.1667, 0.5], ["Am", "2d", 0, 0.5, 0.5], ["O", "4i", 0.2751, 0, 0.6924], ["O", "8j", 0.2103, 0.3547, 0.6944]], "relaxed_in": "r²SCAN", "starting_structure": "a guess, made by putting other elements into another crystal's structure, with its cell estimated from like compounds, by learned potentials and a fit to DFT's volumes"}, "values": {"sites": {"K1": {"Vzz_1e21_V_per_m2": -4.94, "asymmetry": 0.46, "Vzz_axis": "at 35° to its shortest bond (to O)", "isotope": "39K", "quadrupole_coupling_size_MHz": 7.2, "highest_NQR_line_MHz": 3.73}, "K2": {"Vzz_1e21_V_per_m2": -3.48, "asymmetry": 0.15, "Vzz_axis": "along c", "isotope": "39K", "quadrupole_coupling_size_MHz": 5.08, "highest_NQR_line_MHz": 2.55}, "Sr": {"Vzz_1e21_V_per_m2": 8.49, "asymmetry": 0.02, "isotope": "87Sr", "quadrupole_coupling_size_MHz": 62.6, "highest_NQR_line_MHz": 10.4}, "Am": {"Vzz_1e21_V_per_m2": null}, "O1": {"Vzz_1e21_V_per_m2": 4.4, "asymmetry": 0.12, "isotope": "17O", "quadrupole_coupling_size_MHz": 2.73, "highest_NQR_line_MHz": 0.816}, "O2": {"Vzz_1e21_V_per_m2": 4.38, "asymmetry": 0.09, "isotope": "17O", "quadrupole_coupling_size_MHz": 2.71, "highest_NQR_line_MHz": 0.812}}}, "ground_state": {"method": "r²SCAN", "program": "dft", "energy_above_hull_meV_per_atom": 0, "magnetic_order": "ferromagnetic", "kind_of_order_is_decided_in_this_method": false}, "notes_on_the_results": {"notes": ["In 10²¹ V/m², Vzz comes out as +17.4 (asymmetry 0.05) at Am. That isn't given as a value, since the f shell may be partly filled, and this calculation can't be relied on for which of its orbitals are filled.", "The remaining notes are on the crystal's structure and ground state.", "The ground state's moments on americium are the spins alone, without the orbital moments that spin–orbit coupling brings. The real moments on americium, and their order, may be quite different, or they may vanish.", "The magnetic order is undecided, since the lowest states are too close to rank with confidence.", "The gap depends on the order: in r²SCAN and on the same k-points, another state, with opposed spins and no net moment, has a gap that is 0.08 eV wider."]}, "run_times": {"this_property": ["r²SCAN single point with electric field gradients (12 atoms, 192 k-points, spin-polarised): 28 s on 16 vCPUs (Intel Xeon)."]}}